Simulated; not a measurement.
{"formula": "Zr2IrPt5", "space_group": "Pbam", "property": "electric field gradients and quadrupole couplings", "method": {"name": "r²SCAN", "program": "dft", "known_error": "These runs use's own PAW data, which differ from the ground state's."}, "notes": ["The gradients are for atoms at rest. Vzz is the tensor's principal value of largest size. A coupling is the size of eQVzz/h, for the isotope's tabulated quadrupole moment Q (Stone, IAEA, INDC(NDS)-0833, 2021). A site's number counts its element's sites in the structure's order.", "Spin–orbit coupling is left out, which can move the gradients at and beside Ir and Pt. In our tests it moved some heavy elements' by next to nothing, and Bi's in Bi₂Se₃ by over half."], "caution": "Some of these results are doubtful; see the notes after them.", "values": {"sites": {"Zr": {"Vzz_1e21_V_per_m2": -0.47, "asymmetry": 0.53, "isotope": "91Zr", "quadrupole_coupling_size_MHz": 2.0, "highest_NQR_line_MHz": 0.572}, "Ir": {"Vzz_1e21_V_per_m2": -5.41, "asymmetry": 0.38, "Vzz_axis": "at 89° to its shortest bond (to Zr)", "isotope": "191Ir", "quadrupole_coupling_size_MHz": 107, "highest_NQR_line_MHz": 54.6}, "Pt1": {"Vzz_1e21_V_per_m2": -7.23, "asymmetry": 0.48}, "Pt2": {"Vzz_1e21_V_per_m2": -6.47, "asymmetry": 0.29}, "Pt3": {"Vzz_1e21_V_per_m2": -6.66, "asymmetry": 0.09}}}, "structure": {"cell": {"a": 5.681, "b": 11.365, "c": 3.99}, "sites": [["Zr", "4g", 0.2435, 0.1224, 0], ["Ir", "2b", 0, 0, 0.5], ["Pt", "2d", 0, 0.5, 0.5], ["Pt", "4g", 0.2496, 0.8756, 0], ["Pt", "4h", 0.0029, 0.7504, 0.5]], "relaxed_in": "r²SCAN", "starting_structure": "a calculated one from the Alexandria database"}, "ground_state": {"method": "r²SCAN", "program": "dft", "energy_above_hull_meV_per_atom": 10, "magnetic_order": "none"}, "notes_on_the_results": {"notes": ["By Löwdin's projections in the DFT code, Ir's d orbitals hold 8.06 electrons, and dxy + dx²−y² − (dxz + dyz)/2 − dz² is +0.07, with z along the axis of Vzz. These counts move charge from anions to cations, so they compare only between sites with like neighbours, and to about 0.03 electron. A positive imbalance makes Vzz more positive, but uneven p orbitals, which aren't counted, often outweigh it.", "The gradient at Pt1, Pt2 and Pt3 is what is left of large parts that cancel.", "The gradient at Ir is less sure than the known error says.", "At Zr, Pt1, Pt2 and Pt3, a coarser mesh of k-points may change the gradient by up to a quarter, or by 0.04 × 10²¹ V/m² where it is small.", "We haven't compared a gradient at Pt1, Pt2 and Pt3 with measurement, so the known error doesn't cover it."]}, "run_times": {"this_property": ["r²SCAN single point with electric field gradients (16 atoms, 704 k-points): 2.4 min on 4 vCPUs (Intel Xeon).", "r²SCAN single point with electric field gradients on a coarser k-mesh as a check (16 atoms, 324 k-points): 70 s on 4 vCPUs (Intel Xeon).", "r²SCAN single point (16 atoms, 324 k-points): 38 s on 16 vCPUs (Intel Xeon).", "Together these used 25 vCPU-minutes."]}}